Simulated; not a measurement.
{"formula": "YRhIr", "space_group": "Imma", "property": "surface energy and work function", "of": {"face": "(0 1 1)", "termination": "half a plane of Rh, with Y at 0.55 Å beneath it as cut"}, "method": {"name": "r²SCAN on a slab", "program": "dft", "known_error": "In our r²SCAN tests, work functions were 0.2 eV too low on average and up to 0.7 (37 faces of 16 crystals), and five elements' mean surface energies within 21% of measurement; compounds' are untested."}, "notes": ["The surface stress is rough: in our test on one face of a metal, it went from 0.8 to 1.9 N/m with the mesh and the thickness.", "The cut leaves half of one plane on each side, and a face that ends in a whole plane can have very different values.", "The cut breaks 20.4 Y–Rh (3.11 to 3.13 Å), 16.3 Y–Ir (3.11 Å), 12.3 Y–Y (3.24 to 3.27 Å), 8.2 Rh–Ir (2.66 Å) and 4.1 Rh–Rh (2.65 Å) bonds per nm², for the two new faces together.", "The slab is bare and stoichiometric. A learned potential (PET-OMat) chose its cut and starting positions, from which r²SCAN relaxed it. A reconstruction may have been missed, and no other thickness was tried.", "The values leave out spin–orbit coupling."], "structure": {"cell": {"a": 5.313, "b": 5.303, "c": 7.538}, "sites": [["Y", "4e", 0, 0.25, 0.6239], ["Rh", "4a", 0, 0, 0], ["Ir", "4c", 0.25, 0.25, 0.25]], "relaxed_in": "r²SCAN", "starting_structure": "a calculated one from the Alexandria database", "slab": {"atoms": 48, "thickness_A": 17.3, "surface_cell": {"a": 5.32, "b": 9.21, "gamma": 89.9}}}, "values": {"surface_energy_J_per_m2": 1.98, "work_function_eV": 2.84, "tensile_surface_stress_averaged_over_directions_N_per_m": 3.2, "outer_atoms_move_out_from_slab_middle_A": {"Rh": -0.08}}, "ground_state": {"method": "r²SCAN", "program": "dft", "energy_above_hull_meV_per_atom": 0, "magnetic_order": "none"}, "notes_on_the_results": {"notes": ["Another cut of this face gives 2.01 J/m², as the mean of its two sides."]}, "run_times": {"this_property": ["The learned potential PET-OMat, first guess at the structure, which DFT may not use (6 atoms): 9 s on 4 vCPUs (AMD EPYC).", "The learned potential PET-OMat, screening and relaxations of candidate slabs, 3 runs (at most 112 atoms): from 32 s (1 face) to 3.4 min (12 faces) on 16 vCPUs, summing to 4.8 min.", "r²SCAN relaxation in a fixed cell, 7 runs (cell with vacuum): from 21 s (24 atoms, 49 k-points, 5 steps) to 2.2 min (48 atoms, 28 k-points, 6 steps) on 16 vCPUs, summing to 8.6 min.", "r²SCAN single point, 12 runs: from 19 s (6 atoms, 2,178 k-points) to 3.1 min (48 atoms, 66 k-points, cell with vacuum) on 16 vCPUs, summing to 15 min.", "r²SCAN single point, 2 runs (6 atoms, 1,815 k-points): 92 to 95 s each on 4 vCPUs (Intel Xeon).", "Together these used 7.9 vCPU-hours.", "These runs were for 7 cuts of its faces together."]}}